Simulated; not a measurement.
{"material": "amorphous SiO₂/largely crystalline HfO₂ with an oxide layer of 50% Na and 50% Nb", "family": "dipole layers between amorphous silica and largely crystalline hafnia", "design": {"dopant": "Na", "codopant": "Nb", "share": 50}, "added_cations_1e14_per_cm2": {"Na": 3.63, "Nb": 3.63}, "method": "Learned potentials made this structure. NEP89 quenched the two films, and PET-MAD relaxed them, and then, with every mass set to 25 u, melted the middle of the stack at 5000 K, held it at 3200 K for 4.5 ps, cooled it to 1400 K in 9 ps and then to 100 K, and relaxed it. r²SCAN at 500 eV (PAW, Γ point, dipole correction) then relaxed it for up to 12 steps, towards 0.12 eV/Å. Atoms tagged 0 stayed where the potentials put them, and those tagged 2 moved as one body. The undoped stacks' and crystalline oxides' values were calculated beforehand in the DFT code, with the same PAW files. A threshold shift is the vacuum step of a blank, which is the same stack with a layer of HfO₂, less this stack's.", "check_against_measurements": "This method missed its check: for six elements, differences between mean shifts were 0.32 V off, where 0.25 was allowed and predicting no change gives 0.44. That supports a large change's direction, and not its size. The other quantities are unchecked. No measured shift was compared for Na. No measured shift was compared for Nb.", "limits": "There is no silicon channel, gate metal or fixed charge, and the layer was put at the interface by hand. The potentials have no explicit long-range electrostatics. PET-MAD's energies favour large dipoles more than r²SCAN's do, so it probably exaggerates differences between layers. The slab's free faces can set its gap. The melt's height is fixed by an assumed volume for each oxide, which the added thickness mostly repeats.", "note": "This is one small glass. Its step scatters from glass to glass by 0.6 to 1.2 V, depending on the layer, so only the mean of many is a prediction. A state's shares are as the DFT code divides it among the atoms, and another division would give other shares.", "zero_of_the_shifts": "The blank only adds HfO₂ to HfO₂, which should shift nothing, yet its vacuum step lies 0.26 ± 0.05 V from that of the stack with no layer, for an unknown cause. So the zero of these shifts is unsure by about that much, and those from the blank were mostly more negative than the measured ones.", "threshold_shift_of_all_cells_V": {"mean": -1.181, "standard_error": 0.086, "cells": 126, "mean_from_the_stack_with_no_layer": -0.92}, "r2SCAN": {"vacuum_step_hafnia_less_silica_eV": -0.191, "slab_gap_eV": 3.573, "highest_filled_state_shares": {"Si": 0.0, "O": 0.95, "Hf": 0.05, "Na": 0.0, "Nb": 0.0}, "lowest_empty_state_shares": {"Si": 0.01, "O": 0.31, "Hf": 0.01, "Na": 0.0, "Nb": 0.66}, "threshold_shift_V": -1.675, "largest_force_left_eV_per_angstrom": 0.083, "dopants": {"Na": {"effective_coordination_number": 4.13, "oxygen_bond_angstrom": 2.361, "share_of_its_oxygens_on_Si": 0.57, "share_of_its_oxygens_on_Hf": 0.36}, "Nb": {"effective_coordination_number": 4.57, "oxygen_bond_angstrom": 1.915, "share_of_its_oxygens_on_Si": 0.33, "share_of_its_oxygens_on_Hf": 0.5}}, "Si_O_Si_bridges": 43, "oxygens_on_one_Si": 10, "O_O_bonds": 0}, "structure_from_the_learned_potentials": {"cell_angstrom": [10.5, 10.5, 29.0], "elements": "Si O O O O Si O Si O O O O O O O O Si O O O O Si Si O Si Si Si Si O O O O O O O O O Si O O O Si Si O O O Si O Si Si Si Si O O Si O O O O O O O Si Si O O Si Si O Si O O O O O O O Hf O O O O O O Hf Hf Hf Hf Hf Hf Hf O O Hf Hf Hf Hf Hf Hf Hf Hf Hf Hf O O O O O Hf O O O Hf O O Hf O O O O O O O O O O O O O Hf O O Hf O O O O O Hf O O O O O O Na O Na Nb O O O Na O Nb O O Na O O O O Nb Nb", "tags": "00000110011001011111111110001000100000011011111001110100100101001111111022111212111212111222212111111221221221112122111222122212221122221112211211111111111111111111", "positions_angstrom": [[9.438, 1.567, 7.493], [3.667, 6.087, 7.652], [10.252, 8.343, 5.872], [7.912, 2.169, 7.646], [0.241, 3.894, 8.774], [0.983, 7.01, 11.451], [6.283, 8.287, 15.51], [0.986, 3.529, 7.401], [6.335, 0.138, 7.407], [9.796, 4.441, 11.204], [5.908, 9.74, 9.908], [3.45, 8.221, 9.176], [4.907, 9.695, 5.516], [1.689, 1.682, 11.052], [9.073, 8.654, 8.372], [0.804, 3.675, 13.483], [3.534, 5.396, 16.493], [6.735, 0.918, 11.719], [0.405, 6.204, 12.779], [3.018, 10.095, 12.564], [2.348, 7.714, 11.915], [6.055, 8.23, 10.53], [7.185, 1.29, 13.221], [5.842, 2.849, 16.055], [10.411, 5.082, 9.809], [6.342, 1.71, 7.762], [2.511, 9.424, 8.586], [1.383, 8.343, 6.076], [0.757, 1.027, 13.832], [2.467, 2.821, 7.523], [5.47, 8.047, 7.456], [5.261, 2.635, 6.946], [6.851, 2.846, 13.513], [9.355, 0.16, 6.712], [1.267, 4.969, 6.726], [10.402, 2.577, 6.637], [9.43, 6.233, 9.112], [3.481, 10.419, 5.927], [10.253, 1.352, 8.887], [1.641, 10.13, 9.697], [5.517, 6.893, 9.703], [2.72, 5.62, 6.406], [2.953, 1.148, 11.995], [1.256, 5.881, 10.3], [6.01, 1.826, 9.341], [5.028, 8.398, 11.781], [1.581, 2.406, 14.203], [7.583, 8.795, 6.127], [6.082, 9.27, 6.592], [5.704, 0.751, 10.505], [3.608, 8.566, 12.557], [9.092, 7.726, 9.713], [2.229, 6.995, 5.642], [10.186, 0.176, 11.392], [9.071, 9.065, 6.783], [2.196, 9.582, 5.357], [6.567, 0.285, 14.313], [1.453, 8.596, 7.682], [3.56, 4.339, 5.739], [7.683, 7.908, 10.572], [3.37, 10.364, 7.568], [10.298, 7.958, 10.816], [4.518, 7.212, 8.465], [3.714, 2.834, 6.426], [8.778, 1.146, 13.283], [8.833, 4.738, 13.648], [10.078, 0.255, 13.035], [10.189, 4.67, 12.84], [2.955, 2.13, 13.29], [0.612, 0.779, 10.202], [4.24, 1.182, 11.025], [3.457, 1.497, 5.496], [0.172, 9.926, 21.616], [3.676, 2.152, 21.825], [0.157, 1.201, 17.852], [1.513, 8.772, 16.01], [8.94, 0.902, 19.745], [7.175, 0.68, 23.205], [3.575, 4.149, 17.57], [7.171, 9.926, 21.618], [5.46, 0.791, 19.618], [2.196, 6.154, 19.389], [1.974, 3.565, 19.877], [5.423, 7.086, 23.636], [7.161, 4.977, 19.537], [3.674, 0.678, 23.204], [8.971, 2.429, 18.205], [7.226, 10.284, 19.546], [1.761, 7.73, 18.002], [1.923, 8.517, 22.101], [8.924, 3.27, 22.121], [8.922, 4.644, 23.59], [1.925, 1.83, 23.64], [8.895, 7.521, 18.385], [5.424, 8.516, 22.101], [0.182, 10.327, 19.512], [1.773, 2.391, 17.919], [5.547, 2.185, 18.01], [5.528, 7.64, 18.324], [3.666, 4.802, 19.585], [3.628, 10.308, 19.462], [7.173, 5.936, 23.215], [3.673, 5.937, 23.215], [5.496, 8.802, 19.996], [8.923, 7.085, 23.636], [5.422, 9.891, 23.568], [7.209, 6.464, 18.086], [1.921, 4.644, 23.59], [5.424, 3.268, 22.122], [7.32, 1.094, 17.844], [6.149, 6.404, 13.136], [1.886, 0.881, 19.639], [0.173, 5.936, 23.214], [3.672, 8.776, 18.054], [3.671, 4.676, 21.636], [0.174, 0.68, 23.204], [3.597, 1.483, 18.051], [8.773, 10.412, 16.033], [8.919, 6.061, 19.854], [0.172, 4.678, 21.634], [5.423, 4.645, 23.589], [7.174, 4.678, 21.635], [1.805, 8.834, 19.872], [0.174, 2.155, 21.825], [8.926, 9.889, 23.569], [1.922, 7.086, 23.634], [3.978, 5.256, 14.916], [3.674, 7.4, 21.819], [0.172, 7.399, 21.817], [8.924, 8.515, 22.101], [5.272, 6.083, 19.616], [8.97, 3.566, 19.964], [1.925, 3.269, 22.121], [8.924, 1.828, 23.643], [7.173, 7.399, 21.818], [7.175, 2.154, 21.826], [0.165, 3.748, 18.0], [5.325, 3.483, 19.872], [0.242, 5.03, 19.511], [5.426, 1.829, 23.643], [1.924, 9.891, 23.569], [0.097, 6.529, 18.136], [8.861, 8.81, 19.974], [3.669, 9.925, 21.616], [7.184, 3.626, 18.116], [8.41, 6.895, 14.128], [10.032, 9.297, 13.782], [7.165, 4.622, 12.033], [7.287, 3.658, 15.274], [1.848, 2.488, 15.781], [6.839, 5.484, 15.454], [3.888, 7.997, 14.045], [1.894, 6.832, 14.509], [10.463, 9.038, 17.931], [5.409, 6.655, 14.721], [5.298, 0.242, 16.722], [7.17, 8.98, 17.926], [3.451, 9.922, 15.677], [8.72, 2.939, 16.118], [2.173, 6.214, 16.61], [4.696, 6.482, 16.894], [9.243, 7.642, 16.082], [6.826, 10.04, 16.092], [10.169, 9.154, 15.781]]}, "structure_after_r2SCAN": {"cell_angstrom": [10.5, 10.5, 29.0], "elements": "Si O O O O Si O Si O O O O O O O O Si O O O O Si Si O Si Si Si Si O O O O O O O O O Si O O O Si Si O O O Si O Si Si Si Si O O Si O O O O O O O Si Si O O Si Si O Si O O O O O O O Hf O O O O O O Hf Hf Hf Hf Hf Hf Hf O O Hf Hf Hf Hf Hf Hf Hf Hf Hf Hf O O O O O Hf O O O Hf O O Hf O O O O O O O O O O O O O Hf O O Hf O O O O O Hf O O O O O O Na O Na Nb O O O Na O Nb O O Na O O O O Nb Nb", "tags": "00000110011001011111111110001000100000011011111001110100100101001111111022111212111212111222212111111221221221112122111222122212221122221112211211111111111111111111", "positions_angstrom": [[9.438, 1.567, 7.493], [3.667, 6.087, 7.652], [10.252, 8.343, 5.872], [7.912, 2.169, 7.646], [0.241, 3.894, 8.774], [0.943, 7.052, 11.391], [6.134, 8.516, 15.334], [0.986, 3.529, 7.401], [6.335, 0.138, 7.407], [9.74, 4.466, 11.15], [5.938, 9.768, 9.854], [3.45, 8.221, 9.176], [4.907, 9.695, 5.516], [1.727, 1.776, 10.933], [9.073, 8.654, 8.372], [0.668, 3.727, 13.371], [3.406, 5.609, 16.242], [6.883, 0.987, 11.542], [0.326, 6.266, 12.701], [2.887, 10.204, 12.48], [2.279, 7.793, 11.853], [6.025, 8.269, 10.52], [7.206, 1.5, 13.036], [5.682, 3.059, 15.742], [10.406, 5.09, 9.794], [6.342, 1.71, 7.762], [2.511, 9.424, 8.586], [1.383, 8.343, 6.076], [0.74, 1.081, 13.761], [2.467, 2.821, 7.523], [5.47, 8.047, 7.456], [5.261, 2.635, 6.946], [6.768, 3.039, 13.255], [9.355, 0.16, 6.712], [1.267, 4.969, 6.726], [10.402, 2.577, 6.637], [9.43, 6.233, 9.112], [3.481, 10.419, 5.927], [10.253, 1.352, 8.887], [1.658, 10.152, 9.687], [5.505, 6.904, 9.71], [2.72, 5.62, 6.406], [2.942, 1.253, 11.936], [1.244, 5.903, 10.268], [5.94, 1.862, 9.298], [4.911, 8.551, 11.671], [1.504, 2.51, 14.084], [7.583, 8.795, 6.127], [6.082, 9.27, 6.592], [5.727, 0.774, 10.468], [3.508, 8.696, 12.47], [9.066, 7.726, 9.701], [2.229, 6.995, 5.642], [10.182, 0.276, 11.325], [9.071, 9.065, 6.783], [2.196, 9.582, 5.357], [6.535, 0.493, 14.086], [1.453, 8.596, 7.682], [3.56, 4.339, 5.739], [7.655, 7.911, 10.554], [3.37, 10.364, 7.568], [10.278, 8.013, 10.759], [4.518, 7.212, 8.465], [3.714, 2.834, 6.426], [8.807, 1.45, 13.151], [8.696, 4.902, 13.525], [10.01, 0.414, 12.94], [10.077, 4.752, 12.771], [2.895, 2.268, 13.198], [0.644, 0.826, 10.165], [4.304, 1.222, 11.072], [3.457, 1.497, 5.496], [-0.024, 10.231, 21.336], [3.48, 2.457, 21.544], [-0.02, 1.442, 17.607], [1.334, 8.948, 15.767], [8.749, 1.19, 19.472], [6.979, 0.985, 22.925], [3.47, 4.366, 17.326], [6.974, 10.231, 21.338], [5.286, 1.087, 19.323], [2.018, 6.42, 19.133], [1.794, 3.844, 19.612], [5.226, 7.392, 23.356], [6.966, 5.227, 19.248], [3.478, 0.983, 22.923], [8.796, 2.683, 17.934], [7.046, 10.575, 19.282], [1.592, 7.964, 17.754], [1.727, 8.822, 21.82], [8.728, 3.575, 21.84], [8.725, 4.949, 23.31], [1.728, 2.135, 23.36], [8.709, 7.771, 18.145], [5.227, 8.822, 21.82], [-0.007, 10.592, 19.251], [1.599, 2.62, 17.746], [5.342, 2.449, 17.697], [5.344, 7.914, 18.064], [3.5, 5.086, 19.321], [3.461, 10.568, 19.188], [6.976, 6.241, 22.935], [3.476, 6.242, 22.934], [5.283, 9.109, 19.712], [8.726, 7.391, 23.356], [5.226, 10.196, 23.287], [7.019, 6.729, 17.842], [1.725, 4.949, 23.309], [5.228, 3.574, 21.841], [7.134, 1.339, 17.542], [6.092, 6.663, 12.954], [1.704, 1.151, 19.398], [-0.024, 6.241, 22.933], [3.495, 9.026, 17.77], [3.475, 4.982, 21.355], [-0.022, 0.985, 22.924], [3.417, 1.694, 17.785], [8.648, 10.667, 15.827], [8.734, 6.33, 19.59], [-0.024, 4.983, 21.354], [5.227, 4.95, 23.309], [6.977, 4.984, 21.354], [1.627, 9.111, 19.593], [-0.023, 2.46, 21.545], [8.73, 10.194, 23.288], [1.726, 7.391, 23.354], [3.876, 5.469, 14.678], [3.477, 7.705, 21.539], [-0.024, 7.705, 21.537], [8.727, 8.82, 21.821], [5.072, 6.383, 19.357], [8.76, 3.854, 19.675], [1.729, 3.574, 21.84], [8.728, 2.134, 23.362], [6.977, 7.704, 21.538], [6.979, 2.459, 21.546], [-0.017, 3.991, 17.743], [5.162, 3.78, 19.593], [0.05, 5.291, 19.235], [5.23, 2.134, 23.363], [1.728, 10.196, 23.289], [-0.081, 6.783, 17.872], [8.684, 9.103, 19.705], [3.472, 10.23, 21.336], [7.004, 3.888, 17.799], [8.315, 7.116, 13.873], [9.823, 9.442, 13.6], [7.019, 4.846, 11.852], [7.16, 3.879, 15.033], [1.749, 2.671, 15.642], [6.733, 5.705, 15.279], [3.782, 8.181, 13.959], [1.766, 7.074, 14.342], [10.293, 9.282, 17.684], [5.334, 6.869, 14.558], [5.128, 0.497, 16.425], [7.002, 9.242, 17.693], [3.272, 10.116, 15.466], [8.572, 3.12, 15.853], [2.037, 6.407, 16.392], [4.553, 6.701, 16.656], [9.022, 7.876, 15.878], [6.691, 10.299, 15.891], [9.988, 9.363, 15.598]]}, "run_times": ["melt and quench of 2 cells with the learned potential PET-MAD, 64 runs (164 atoms): 2,143 to 8,063 s each on 4 vCPUs (AMD EPYC, Intel Xeon).", "r²SCAN relaxation, 127 runs (164 atoms): 98 to 1,112 s each on 16 vCPUs (AMD EPYC, Intel Xeon).", "HSE06 single point, 3 runs (164 atoms): 463 to 929 s each on 16 vCPUs (AMD EPYC, Intel Xeon)."]}